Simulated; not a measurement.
{"formula": "Sr2MnNbO6", "space_group": "I4/mmm", "property": "band gap", "method": {"name": "HSE06, without phonons or spin–orbit coupling", "program": "dft", "known_error": "In our tests on 44 magnetic insulators of 3d metals, HSE06 missed the measured gap, mostly an edge of absorption, by 0.7 eV on average, and was usually too wide."}, "notes": ["Whether the gap is direct is judged in the zone of the magnetic cell, which is twice as large as the crystal's primitive cell and folds its bands.", "The remaining notes are on the crystal's structure and ground state.", "r²SCAN+U can choose the wrong magnetic order, or give one to a crystal that really has none."], "caution": "The crystal's structure or ground state is in some doubt; see the notes after the results.", "structure": {"cell": {"a": 5.506, "c": 8.3}, "sites": [["Sr", "4d", 0, 0.5, 0.25], ["Mn", "2a", 0, 0, 0], ["Nb", "2b", 0, 0, 0.5], ["O", "4e", 0, 0, 0.2636], ["O", "8h", 0.2458, 0.2458, 0]], "relaxed_in": "r²SCAN+U (U = 1.7 eV on Mn)", "starting_structure": "a calculated one from the Materials Project"}, "values": {"band_gap_eV": 2.34, "gap_type": "indirect", "least_direct_gap_eV": 2.74, "sizes_of_the_largest_moments_within_atomic_spheres_μB": {"Mn": 3.28}}, "ground_state": {"method": "r²SCAN+U", "program": "dft", "energy_above_hull_meV_per_atom": 8, "band_gap_eV": 0.79, "magnetic_order": "antiferromagnetic"}, "notes_on_the_results": {"notes": ["The remaining notes are on the crystal's structure and ground state.", "The crystal lies 8 meV per atom above another structure of this formula, one from the Materials Project in space group P2_1/m."]}, "run_times": {"this_property": ["HSE06 single point (20 atoms, 32 k-points, spin-polarised): 22 s on 16 vCPUs (AMD EPYC)."]}}